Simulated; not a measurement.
{"formula": "CaLaCo", "space_group": "C2/m", "property": "relaxed structure and formation energy", "method": {"name": "r²SCAN+rVV10", "program": "dft", "known_error": "On layered crystals in our tests, it missed measured formation enthalpies by 0.08 eV per atom and volumes by 1.9% on average. Its competing phases and elements may have used any of our builds. Put on one zero, their energies agreed within 0.13 meV per atom in nine of ten, but about one magnetic run in fifty ended in another state."}, "notes": ["A learned potential took the relaxation's first steps, and DFT finished it. No distortion of lower symmetry was looked for, except any that an order of spins or orbitals brings, so the crystal may be unstable against one.", "The hull is built from a list of measured and predicted phases of these elements, in the same method. Most of those were relaxed by a learned potential and then loosely by DFT, which in a few left the potential's cell as it was.", "In our tests the cohesive energies of 22 transition metals missed by 0.4 eV per atom on average, and a compound carries its elements' errors in proportion.", "The states at the Fermi level are averaged over about 0.1 eV.", "r²SCAN puts the magnetic metals Cr, Fe and Co too low in energy beside many of their compounds, so one that has been made can seem unstable, most of all where that element is among its competing phases. In our tests, the formation energies of CoSb, Co₂P, Zr₂Co, HfCo₂, FeGe, FeSi and Cr₃Si lay about 0.1 to 0.2 eV per atom above measured ones, but those of Pt's alloys with Cr or Fe (CrPt₃, FePt, FePt₃ and Fe₃Pt) lay about as far below.", "r²SCAN+rVV10 can give a metal moments that are too large, or that the real one lacks, and can choose the wrong order."], "caution": "Some of these results are doubtful; see the notes after them.", "values": {"formation_energy_eV_per_atom": 0.085, "energy_above_hull_meV_per_atom": 121, "cohesive_energy_eV_per_atom": 3.73, "band_gap_eV": 0.0, "states_at_fermi_level_per_eV_per_atom": 0.77, "unenhanced_sommerfeld_coefficient_mJ_per_K2_per_mol_of_atoms": 1.82, "density_g_per_cm3": 4.47, "volume_Å3_per_atom": 29.49, "magnetic_order": "antiferromagnetic", "kind_of_order_is_decided_in_this_method": true, "net_moment_μB_per_formula_unit": 0.0, "dimensions_of_bonding": 2, "is_polar": false, "nearest_neighbours_Å": {"Co–Co": 2.25, "La–Co": 2.81, "Ca–Co": 2.89}, "neighbours": {"Ca": "3 Co (1 at 2.89 and 2 at 3.08 Å)", "La": "3 Co (2 at 2.81 and 1 at 3.08 Å) and 4 La (2 at 3.80 and 2 at 3.81 Å) [1 more Co at 3.79 Å]", "Co": "2 Co at 2.25 Å (115° apart), 3 La (2 at 2.81 and 1 at 3.08 Å) and 3 Ca (1 at 2.89 and 2 at 3.08 Å)"}, "shortest_distances_of_other_pairs_Å": {"Ca–Ca": 3.81, "Ca–La": 3.84}, "lowest_mixture_of_other_formulas": [{"formula": "LaCo", "space_group": "P6_3/mmc", "share_of_atoms": 0.667, "formation_energy_eV_per_atom": -0.054, "structure_is_from": "our own calculations"}, {"formula": "Ca", "share_of_atoms": 0.333}], "energy_above_that_mixture_meV_per_atom": 121}, "structure": {"cell": {"a": 14.862, "b": 3.81, "c": 6.351, "beta": 100.25}, "sites": [["Ca", "4i", 0.0852, 0, 0.2806], ["La", "4i", 0.3399, 0, 0.1931], ["Co", "4i", 0.2513, 0, 0.5955]], "relaxed_in": "r²SCAN+rVV10", "before_relaxation": {"source": "a calculated one from the Alexandria database", "space_group": "C2/m", "cell": {"a": 14.78, "b": 3.817, "c": 6.136, "beta": 98.45}, "sites": [["Ca", "4i", 0.0876, 0, 0.283], ["La", "4i", 0.3352, 0, 0.1964], ["Co", "4i", 0.2546, 0, 0.6314]]}}, "notes_on_the_results": {"notes": ["The strongest bonds, judged by their lengths, form layers, and the shortest contact between those is Ca–Ca at 3.99 Å.", "The formation energy is relative to fcc Ca, double hcp La and ferromagnetic fcc Co (lower in r²SCAN+rVV10 than its usual form).", "Another structure of this formula, one built by analogy with a form of NaLaCo, in space group P-3m1, lies 89 meV per atom below the crystal. That structure has a formation energy of −0.004 eV per atom and 31.9 Å³ per atom, and is listed with 6 atoms in its primitive cell. On its own mesh of k-points, that structure's gap is zero in r²SCAN+rVV10.", "The Ca–Ca contact of 3.99 Å isn't counted as a bond, but is at most 5% longer than the bonds in Ca metal, so the crystal's bonding may well be three-dimensional after all."]}, "run_times": {"relaxation_and_ground_state": ["The learned potential PET-OMat, first guess at the structure, which DFT may not use (6 atoms): 7 s on 4 vCPUs (AMD EPYC).", "r²SCAN+rVV10 single point, 2 runs (6 atoms): 11 s (288 k-points, light settings) and 21 s (72 k-points, spin-polarised) on 4 vCPUs (Intel Xeon).", "r²SCAN+rVV10 single point, 18 runs (spin-polarised): from 8 s (6 atoms, 288 k-points, light settings) to 76 s (24 atoms, 84 k-points, light settings) on 16 vCPUs, summing to 9.4 min.", "r²SCAN+rVV10 relaxation, 2 runs (spin-polarised): 32 s (6 atoms, 240 k-points, 9 steps) and 53 s (12 atoms, 120 k-points, 5 steps) on 16 vCPUs.", "r²SCAN+rVV10 single point with band energies (12 atoms, 320 k-points, bands at 232 k-points, spin-polarised): 47 s on 16 vCPUs (AMD EPYC).", "Together these used 3.1 vCPU-hours."]}}